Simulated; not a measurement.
{"formula": "Y2IrAuIn4", "space_group": "Amm2", "property": "orbital make-up of the electronic states", "method": {"name": "r²SCAN, with Löwdin's projections of the states", "program": "our DFT code", "known_error": "In our tests on 61 crystals, our DFT code and VASP agreed within 0.05 eV on a centre and 1 point on a share nine times in ten, but another choice of orbitals often changes a share by 10 to 60% of itself, and typically moves a centre by 0.1 eV, or by 0.3 for an early metal's d and 0.7 for a metal's p."}, "notes": ["Our DFT code projects the states on free atoms' orbitals, made orthogonal by Löwdin's method, and our own script averages over energy, so counts and shares are approximate.", "A shell's centre is the mean energy of the middle 80% of its filled states, over all its element's atoms, and its marks are the means around their 10% and 90% points. Its count includes its share of the bonds, so a formally empty shell has one too.", "Energies are from the Fermi level, and states are counted down to −12 eV, or −17 for Y 4d, In 5s and In 5p. A shell may have gaps between its marks, so its centre is a mean and needn't be a level. Weight in a distant band can pull a mark far out, and the centre too.", "Densities of states are of both spins, and are converged to about 5%, except beside narrow peaks and in dips. Those at the Fermi level are averaged over about 0.1 eV, so beside a steep edge they take in its tail.", "The rest of the states lies in shells that aren't named, such as most elements' outer s, or in no orbital, as between the atoms. Most metals' empty p shells aren't projected on, so their neighbours' counts and shares take in part of that weight.", "The d shell of Y is wide enough to take in part of the neighbours' states, so its weight in the filled states and at the Fermi level can be too high.", "These states are calculated without spin–orbit coupling, which would split Au 5d, In 5p and Ir 5d."], "structure": {"cell": {"a": 7.554, "b": 4.447, "c": 10.605}, "sites": [["Y", "2a", 0, 0, 0], ["Y", "2b", 0.5, 0, 0.1488], ["Ir", "2a", 0, 0, 0.2863], ["Au", "2b", 0.5, 0, 0.8615], ["In", "4c", 0.1954, 0, 0.7106], ["In", "4c", 0.2945, 0, 0.4373]], "relaxed_in": "r²SCAN", "starting_structure": "a calculated one from the Open Quantum Materials Database"}, "values": {"filled_shells": {"Y 4d": {"electrons_per_atom": 2.0, "centre_eV": -2.35, "lower_mark_eV": -6.4, "upper_mark_eV": -0.3}, "Ir 5d": {"electrons_per_atom": 8.1, "centre_eV": -2.36, "lower_mark_eV": -3.8, "upper_mark_eV": -1.0}, "Au 5d": {"electrons_per_atom": 9.5, "centre_eV": -5.35, "lower_mark_eV": -6.3, "upper_mark_eV": -4.2}, "In 5s": {"electrons_per_atom": 1.1, "centre_eV": -6.12, "lower_mark_eV": -8.6, "upper_mark_eV": -2.1}, "In 5p": {"electrons_per_atom": 2.3, "centre_eV": -3.07, "lower_mark_eV": -7.0, "upper_mark_eV": -0.6}}, "states_at_the_fermi_level_per_eV_per_atom": 0.35, "mean_states_per_eV_per_atom_in_ranges_from_the_fermi_level": {"−1.5 to 0 eV": 0.56, "−0.3 to 0 eV": 0.46, "0 to 0.3 eV": 0.3, "0 to 1.5 eV": 0.38}, "shares_at_the_fermi_level_percent": {"Y 4d": 41, "In 5p": 34, "Ir 5d": 12, "In 5s": 3, "Au 5d": 2, "the rest": 8}, "states_at_the_fermi_level_per_eV_per_atom_of_its_element": {"Y 4d": 0.57, "Ir 5d": 0.34, "Au 5d": 0.052, "In 5s": 0.024, "In 5p": 0.24}}, "ground_state": {"method": "r²SCAN", "program": "our DFT code", "energy_above_hull_meV_per_atom": 20, "magnetic_order": "none"}, "notes_on_the_results": {"notes": ["Within 1.5 eV of the Fermi level the density of states, per eV and atom and averaged over about 0.1 eV, is highest (0.73) at the upper end of that range. Within 1.5 eV of the Fermi level it is lowest (0.27) at +0.30 eV."]}, "run_times": {"this_property": ["Our DFT code, r²SCAN single point with density of states (8 atoms, 405 k-points, 2,304-point k-mesh for the density of states): 44 s on 16 vCPUs (AMD EPYC)."]}}